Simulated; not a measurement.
{"formula": "GdCoTeO6", "space_group": "P-31c", "property": "orbital make-up of the electronic states", "method": {"name": "r²SCAN+U (U = 2.3 eV on Co), with Löwdin's projections of the states", "program": "our DFT code", "known_error": "In our tests on eleven compounds of Cr to Ni, VASP's U, which acts on other orbitals than our DFT code's, gave the d states 1 to 9 points more of the valence edge, in one made the lowest empty state another band's, and moved the d states' centre up by up to 0.4 eV and the anion's p down by up to 0.6 in the five where those were compared, while another choice of orbitals often changes a share by 10 to 60% of itself."}, "notes": ["Our DFT code projects the states on free atoms' orbitals, made orthogonal by Löwdin's method, and our own script averages over energy, so counts and shares are approximate.", "A shell's centre is the mean energy of the middle 80% of its filled states, over all its element's atoms, and its marks are the means around their 10% and 90% points. Its count includes its share of the bonds, so a formally empty shell has one too.", "What a shell has below the lowest energy that is counted, as in the 2s bands of N, O and F, is left out, so its count can be short.", "r²SCAN puts Gd's filled 4f states about 3 eV too high, and its empty ones too low.", "Energies are from the valence-band top, and states are counted down to −12 eV, or −17 for Te 5s. A shell may have gaps between its marks, so its centre is a mean and needn't be a level. Weight in a distant band can pull a mark far out, and the centre too.", "The U lowers the filled states of the shell that it acts on and raises the empty ones, so these figures depend on its size.", "The shares of the highest filled and the lowest empty state are means over any states that are degenerate with them. Those within 0.3 eV can differ, since a flatter band nearby can outweigh that state.", "The rest of the states lies in shells that aren't named, such as most elements' outer s, or in no orbital, as between the atoms. Most metals' empty p shells aren't projected on, so their neighbours' counts and shares take in part of that weight.", "The d shell of Gd is wide enough to take in part of the neighbours' states, so its weight in the filled states can be too high.", "These states are calculated without spin–orbit coupling, which would split Gd 4f and Te 5p.", "The remaining notes are on the crystal's structure and ground state.", "In our tests on oxides, the gap in r²SCAN with a U missed measured ones by 0.5 eV on average, and was about as often too wide as too narrow.", "r²SCAN+U can choose the wrong magnetic order, or give one to a crystal that really has none."], "caution": "The crystal's structure or ground state is in some doubt; see the notes after the results.", "values": {"filled_shells": {"Gd 5d": {"electrons_per_atom": 1.0, "centre_eV": -3.3, "lower_mark_eV": -6.0, "upper_mark_eV": -1.0}, "Gd 4f": {"electrons_per_atom": 7.1, "centre_eV": -2.73, "lower_mark_eV": -3.1, "upper_mark_eV": -2.2}, "Co 3d": {"electrons_per_atom": 7.1, "centre_eV": -1.85, "lower_mark_eV": -4.5, "upper_mark_eV": -0.2}, "Te 5s": {"electrons_per_atom": 0.7, "centre_eV": -9.42, "lower_mark_eV": -9.6, "upper_mark_eV": -7.3}, "Te 5p": {"electrons_per_atom": 1.2, "centre_eV": -5.59, "lower_mark_eV": -6.1, "upper_mark_eV": -3.1}, "O 2p": {"electrons_per_atom": 5.0, "centre_eV": -2.78, "lower_mark_eV": -5.7, "upper_mark_eV": -0.7}}, "shares_within_0.3_eV_of_the_valence_band_top_percent": {"O 2p": 55, "Co 3d": 42, "Gd 5d": 1, "Gd 4f": 1, "the rest": 1}, "shares_within_0.3_eV_of_the_conduction_band_bottom_percent": {"Co 3d": 65, "O 2p": 22, "Gd 5d": 4, "Te 5p": 1, "Gd 4f": 1, "the rest": 6}, "shares_of_the_highest_filled_state_percent": {"O 2p": 56, "Co 3d": 40, "Gd 4f": 2, "the rest": 1}, "shares_of_the_lowest_empty_state_percent": {"Co 3d": 67, "O 2p": 18, "Gd 5d": 7, "Te 5p": 1, "the rest": 7}, "other_spins_edge_below_the_valence_band_top_eV": 0.03, "other_spins_edge_above_the_conduction_band_bottom_eV": 0.04, "top_and_bottom_have_opposite_spins": false}, "structure": {"cell": {"a": 5.02, "c": 9.998}, "sites": [["Gd", "2b", 0, 0, 0], ["Co", "2c", "1/3", "2/3", 0.25], ["Te", "2d", "2/3", "1/3", 0.25], ["O", "12i", 0.0021, 0.3672, 0.1434]], "relaxed_in": "r²SCAN+U (U = 2.3 eV on Co)", "starting_structure": "a guess, made by putting other elements into another crystal's structure, and relaxing or resizing it with learned potentials"}, "ground_state": {"method": "r²SCAN+U", "program": "our DFT code", "energy_above_hull_meV_per_atom": 0, "magnetic_order": "ferromagnetic", "kind_of_order_is_decided_in_this_method": false}, "notes_on_the_results": {"notes": ["The remaining notes are on the crystal's structure and ground state.", "The magnetic order is undecided, since the lowest states are too close to rank with confidence.", "The gap depends on the order: in r²SCAN+U and on the same k-points, another state, with opposed spins and no net moment, has a gap that is 0.05 eV wider."]}, "run_times": {"this_property": ["Our DFT code, r²SCAN+U single point with density of states (18 atoms, 108 k-points, 1,014-point k-mesh for the density of states, spin-polarised): 68 s on 16 vCPUs (Intel Xeon)."]}}